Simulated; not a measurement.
{"formula": "Ta4W2Mo3", "space_group": "P-3m1", "property": "relaxed structure and formation energy", "method": {"name": "r²SCAN", "program": "dft", "known_error": "On alloys and other crystals with few anions or none in our tests, it missed measured formation enthalpies by 0.05 eV per atom and volumes by 1.5% on average. Its competing phases and elements may have used any of our builds. Put on one zero, their energies agreed within 0.13 meV per atom in nine of ten, but about one magnetic run in fifty ended in another state."}, "notes": ["A learned potential took the relaxation's first steps, and DFT finished it. No distortion of lower symmetry was looked for, except any that an order of spins or orbitals brings, so the crystal may be unstable against one.", "The values with spin–orbit coupling rest on a further run, with no atom moved. All the others leave it out.", "The hull is built from a list of measured and predicted phases of these elements, in the same method. Most of those were relaxed by a learned potential and then loosely by DFT, which in a few left the potential's cell as it was.", "In our tests the cohesive energies of 22 transition metals missed by 0.4 eV per atom on average, and a compound carries its elements' errors in proportion.", "The states at the Fermi level are averaged over about 0.1 eV.", "A label such as Ta1 counts that element's sites, in the structure's order.", "The formation energy is relative to bcc Ta, bcc W and bcc Mo.", "Our list of phases has no other structure of this formula, so none was compared."], "structure": {"cell": {"a": 4.541, "c": 8.368}, "sites": [["Ta", "2c", 0, 0, 0.3289], ["Ta", "2d", "1/3", "2/3", 0.1109], ["W", "2d", "1/3", "2/3", 0.7728], ["Mo", "1a", 0, 0, 0], ["Mo", "2d", "1/3", "2/3", 0.4512]], "relaxed_in": "r²SCAN", "before_relaxation": {"source": "a calculated one from the Alexandria database", "space_group": "P-3m1", "cell": {"a": 4.553, "c": 8.439}, "sites": [["Ta", "2c", 0, 0, 0.3294], ["Ta", "2d", "1/3", "2/3", 0.111], ["W", "2d", "1/3", "2/3", 0.7731], ["Mo", "1a", 0, 0, 0], ["Mo", "2d", "1/3", "2/3", 0.4506]]}}, "values": {"formation_energy_eV_per_atom": -0.153, "energy_above_hull_meV_per_atom": 19, "cohesive_energy_eV_per_atom": 7.34, "band_gap_eV": 0.0, "states_at_fermi_level_per_eV_per_atom": 0.53, "unenhanced_sommerfeld_coefficient_mJ_per_K2_per_mol_of_atoms": 1.25, "density_g_per_cm3": 15.33, "volume_Å3_per_atom": 16.6, "magnetic_order": "none", "formation_energy_with_spin_orbit_eV_per_atom": -0.154, "band_gap_with_spin_orbit_eV": 0.0, "states_at_fermi_level_with_spin_orbit_per_eV_per_atom": 0.51, "dimensions_of_bonding": 3, "is_polar": false, "nearest_neighbours_Å": {"W–Mo": 2.69, "Ta–Mo": 2.75}, "neighbours": {"Ta1": "7 Mo (1 at 2.75, 3 at 2.81 and 3 at 3.20 Å), 3 W at 2.76 Å and 4 Ta (1 at 2.86 and 3 at 3.19 Å)", "Ta2": "4 Mo (3 at 2.78 and 1 at 2.85 Å), 4 W (3 at 2.80 and 1 at 2.83 Å) and 6 Ta (3 at 3.19 and 3 at 3.21 Å)", "W": "7 Mo (1 at 2.69, 3 at 3.22 and 3 at 3.24 Å) and 7 Ta (3 at 2.76, 3 at 2.80 and 1 at 2.83 Å)", "Mo1": "8 Ta (2 at 2.75 and 6 at 2.78 Å) and 6 W at 3.24 Å", "Mo2": "4 W (1 at 2.69 and 3 at 3.22 Å), 3 Mo at 2.75 Å and 7 Ta (3 at 2.81, 1 at 2.85 and 3 at 3.20 Å)"}, "lowest_mixture_of_other_formulas": [{"formula": "TaMo", "space_group": "Pm-3m", "share_of_atoms": 0.37, "formation_energy_eV_per_atom": -0.199, "structure_is_from": "OQMD"}, {"formula": "Ta4W4Mo", "space_group": "P-3m1", "share_of_atoms": 0.333, "formation_energy_eV_per_atom": -0.137, "structure_is_from": "our own calculations"}, {"formula": "Ta3W2Mo3", "space_group": "Immm", "share_of_atoms": 0.296, "formation_energy_eV_per_atom": -0.181, "structure_is_by_analogy": true}], "energy_above_that_mixture_meV_per_atom": 19}, "notes_on_the_results": {"notes": ["The relaxed crystal is itself among the listed phases, one from Alexandria.", "No lower state came from starting with parallel spins."]}, "run_times": {"relaxation_and_ground_state": ["The learned potential PET-MAD, first guess at the structure, which DFT may not use (9 atoms): 9 s on 4 vCPUs (AMD EPYC).", "r²SCAN single point, 5 runs (9 atoms): from 7 s (75 k-points, spin-polarised) to 23 s (726 k-points) on 4 vCPUs, summing to 57 s.", "r²SCAN relaxation, 2 runs (9 atoms): 16 s (726 k-points, 5 steps) and 18 s (320 k-points, 6 steps) on 4 vCPUs.", "r²SCAN single point with band energies (9 atoms, 375 k-points, bands at 208 k-points): 47 s on 4 vCPUs (Intel Xeon).", "r²SCAN single point with density of states (9 atoms, 196 k-points, 1,568-point k-mesh for the density of states): 27 s on 4 vCPUs (Intel Xeon Platinum 8488C).", "r²SCAN+SOC single point with density of states (9 atoms, 196 k-points, 1,568-point k-mesh for the density of states): 48 s on 4 vCPUs (AMD EPYC 9R45).", "Together these used 15 vCPU-minutes."]}}